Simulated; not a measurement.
{"formula": "TlSr2YCu2O7", "space_group": "P4/mmm", "property": "band gap and magnetic moments under pressure", "method": {"name": "r²SCAN, from cells of slightly less and more volume with the shape and atoms relaxed, at 0 K", "program": "dft", "known_error": "In our tests of r²SCAN on nine mostly stiff crystals without moments, the gap's dE/d ln V was on average 1.0 eV from the measured one and its dE/dP 7 meV per GPa, though a soft crystal's error per GPa can be many times that, and those tests say nothing of a magnet's slopes."}, "notes": ["The slopes leave out spin–orbit coupling, which can change them.", "The remaining notes are on the crystal's structure and ground state.", "r²SCAN can choose the wrong magnetic order, or give one to a crystal that really has none."], "caution": "Some of these results are doubtful; see the notes after them.", "structure": {"cell": {"a": 3.79, "c": 11.993}, "sites": [["Tl", "1a", 0, 0, 0], ["Sr", "2h", 0.5, 0.5, 0.2075], ["Y", "1d", 0.5, 0.5, 0.5], ["Cu", "2g", 0, 0, 0.3639], ["O", "1c", 0.5, 0.5, 0], ["O", "2g", 0, 0, 0.1735], ["O", "4i", 0, 0.5, 0.3792]], "relaxed_in": "r²SCAN", "starting_structure": "a calculated one from the Materials Project"}, "values": {"gap_slope_with_pressure_meV_per_GPa": 0.7, "gap_slope_with_log_volume_eV": -0.1, "least_direct_gap_slope_with_log_volume_eV": -1.03, "log_moment_slope_with_log_volume": 0.3, "hydrostatic_bulk_modulus_GPa": 130}, "ground_state": {"method": "r²SCAN", "program": "dft", "energy_above_hull_meV_per_atom": 0, "band_gap_eV": 0.46, "band_gap_with_spin_orbit_eV": 0.44, "magnetic_order": "antiferromagnetic"}, "notes_on_the_results": {"notes": ["With 2% less and more volume (steps of 0.02 in ln V), and the shape and atoms relaxed, in the same magnetic order, the pressure changes by +2.73 and −2.47 GPa, which is a bulk modulus of 130 GPa. Each 1% of volume changes a by 0.28% and c by 0.43%.", "The r²SCAN gap changes by +2 meV when squeezed and by −2 meV when stretched, so dE/d ln V is −0.10 eV and dE/dP is 0.7 meV per GPa.", "The least direct gap changes by +21 meV when squeezed and by −21 meV when stretched, so its dE/d ln V is −1.03 eV and its dE/dP is 8.0 meV per GPa.", "The integral of the spin density's size, which is 0.11 μB per atom, changes by −0.65% when squeezed and by +0.57% when stretched, so d ln m/d ln V is 0.30.", "A slope of under 1 eV in the volume is within the method's error, so even its sign is unsure.", "The remaining notes are on the crystal's structure and ground state.", "Without a U, the gap in r²SCAN of a compound with moments on an open d shell can be several times too narrow."]}, "run_times": {"this_property": ["r²SCAN relaxation in a fixed cell, 5 runs (26 atoms, 128 k-points, spin-polarised): from 26 s (2 steps) to 1.8 min (5 steps) on 16 vCPUs (AMD EPYC), summing to 4.8 min.", "r²SCAN single point with band energies, 3 runs (26 atoms, 128 k-points, bands at 15 k-points, spin-polarised): 19 to 24 s each on 16 vCPUs (AMD EPYC), summing to 67 s.", "Together these used 95 vCPU-minutes."]}}